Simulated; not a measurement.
{"formula": "ScRhAl", "space_group": "P-62m", "property": "optical response and colour of a metal", "method": {"name": "r²SCAN", "program": "dft", "known_error": "In our tests on 21 metals, its reflectance near 633 nm missed the measured one by 4 percentage points in the median, but by 19 to 28 in copper, TiN and AuAl₂, and in an earlier test by 38 in VN."}, "notes": ["The spectrum is that of independent particles, without local fields or spin–orbit coupling. The free electrons' damping isn't calculated, but taken as 0.1 eV. The transitions between bands are smeared by 0.1 eV, and their lifetimes, which would smooth peaks and dips, are left out.", "A reflectance is a flat surface's at normal incidence, and the colour is that of its mirror reflection in daylight. They and ε are means over polarisations. The film is free-standing and has that mean ε, and the sunlight is AM1.5G. The sphere is far smaller than the wavelength, and a value for a range is a mean over photon energy. The dip is the lowest clear local minimum from 390 to 750 nm, and its place is only rough.", "The lowest plasmon is taken as the first energy at which ε₁ rises through zero with an ε₂ under 2, or under 5 if that zero is sharp. The strongest peak of energy loss can lie far higher. Over 8 eV ε₁ often grazes zero, so the plasmon can be many eV wide, and another zero could have counted. Its energy hasn't been tested against measurement."], "structure": {"cell": {"a": 6.845, "c": 3.761}, "sites": [["Sc", "3f", 0.4106, 0, 0], ["Rh", "1a", 0, 0, 0], ["Rh", "2d", "1/3", "2/3", 0.5], ["Al", "3g", 0.7507, 0, 0.5]], "relaxed_in": "r²SCAN", "starting_structure": "a calculated one from the Alexandria database"}, "values": {"unscreened_plasma_energy_of_free_electrons_eV": 3.57, "least_unscreened_plasma_energy_over_polarisations_eV": 2.85, "polarisation_of_plasmon_and_onset": "along c", "lowest_plasmon_eV": 15.04, "interband_onset_eV": null, "reflectance_percent": {"450 nm": 54, "550 nm": 48, "633 nm": 53, "650 nm": 53}, "permittivity_at_633_nm": {"ε1": -1.8, "ε2": 17}, "dip_in_reflectance": {"wavelength_nm": 550, "reflectance_percent": 48}, "interband_ε2": {"0.5 eV": 96, "0.75 eV": 69, "1 eV": 38, "1.25 eV": 28, "1.5 eV": 21, "2 eV": 16, "3 eV": 16, "5 eV": 8.2}, "plasmonic_quality_−ε1/ε2_at_633_nm": 0.11, "colour_CIELAB": {"L*": 76, "a*": 3, "b*": -4, "C*": 6}, "sunlight_absorbed_by_an_opaque_piece_percent": 39, "daylight_through_a_10_nm_film_percent": 27, "width_of_hyperbolic_range_eV": 0.0, "absorption_of_a_small_sphere_in_water_um2_per_um3": {"400 to 700 nm": 15, "700 to 1350 nm": 5.5}, "mean_interband_ε2_from_800_to_2500_nm": 48}, "ground_state": {"method": "r²SCAN", "program": "dft", "energy_above_hull_meV_per_atom": 70, "magnetic_order": "none"}, "notes_on_the_results": {"notes": ["The free electrons' plasma energy is 3.57 eV (2.8 across c and 4.7 along c). The plasmon is given for light polarised along c, where the crystal conducts best. That polarisation's ε₁ first rises through zero at 1.20 eV, but with an ε₂ of 17 that is too damped to count as a plasmon. The lowest zero that is sharp, or has little loss, is the plasmon at 15.04 eV.", "For light polarised along c, the ε₂ of the transitions between bands is already over 1 at 0.3 eV, the lowest energy that is looked at, so no onset is given. A clear window, in which it stays under 1 just above the plasmon, is looked for only where the plasmon lies under 5 eV.", "At 633 nm, depending on the polarisation, it reflects 50% across c and 58% along c, a contrast of 8 points.", "The absorption of a small sphere of it in water has no strong, clear peak between 0.5 and 5 eV, but rises to 63 μm² per μm³ by 5 eV. The sphere's plasmon needs ε₁ near −3.5 and a small ε₂.", "From 1.57 eV to 1.83 eV, ε₁ is negative for one polarisation and positive for another, and that is the widest of several such stretches. But to count as hyperbolic it has to be larger in size than ε₂ in both, and no such range is 0.05 eV wide. Within that stretch it comes nearest at 1.72 eV, where ε is −7.7 + 16i across c and 1.5 + 23i along c.", "The remaining notes are on the crystal's structure and ground state.", "Another structure of this formula, one from Alexandria in space group Pnma, lies 37 meV per atom below the crystal."]}, "run_times": {"this_property": ["r²SCAN single point with independent-particle optics (9 atoms, 588 k-points, 125 bands, k·p interpolation between the k-points): 2.3 min on 4 vCPUs (Intel Xeon)."]}}